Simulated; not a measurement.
{"formula": "Pt5Ga3", "space_group": "Cmmm", "property": "Bader charges", "method": {"name": "r²SCAN, with Bader's analysis of the density", "program": "our DFT code", "known_error": "In our tests on over 100 crystals, our DFT code's and VASP's mean charges of an element differed by 0.01 e in the median, and by about 0.3 e at most, in perchlorates, where our DFT code's match a calculation with all the electrons."}, "notes": ["Sites are numbered by element in the order of the structure's list, and are given only where an element's atoms differ by 0.05 e or more.", "A Bader charge is not an oxidation state: in a salt it's usually smaller, and in an alloy it also counts how the atoms share the space.", "Our own script averages the atoms' charges, and gives any maximum of the density on a bond between two like atoms of a non-metal or metalloid to those atoms.", "Electrons between the atoms, as in an electride, count as an atom's unless the density has a maximum there.", "The values leave out spin–orbit coupling."], "structure": {"cell": {"a": 7.491, "b": 8.029, "c": 3.956}, "sites": [["Pt", "2a", 0, 0, 0], ["Pt", "4e", 0.25, 0.25, 0], ["Pt", "4h", 0.2932, 0, 0.5], ["Ga", "2b", 0.5, 0, 0], ["Ga", "4j", 0, 0.2137, 0.5]], "relaxed_in": "r²SCAN", "starting_structure": "a measured one from the Crystallography Open Database"}, "values": {"mean_charges_e": {"Pt": -0.55, "Ga": 0.92}, "charges_of_unlike_sites_e": {"Pt1": -0.5, "Pt2": -0.55, "Pt3": -0.58}, "mean_basin_volumes_Å3": {"Pt": 17.5, "Ga": 10.4}}, "ground_state": {"method": "r²SCAN", "program": "our DFT code", "energy_above_hull_meV_per_atom": 23, "magnetic_order": "none"}, "notes_on_the_results": {"notes": ["The remaining notes are on the crystal's structure and ground state.", "An estimate puts this formula's other structure higher. It rests on a stored DFT result in VASP's r²SCAN, shifted by a fit to the scale of our DFT code's r²SCAN. Only the shift depends on a structure that a learned potential relaxed."]}, "run_times": {"this_property": ["Our DFT code, r²SCAN single point with Bader charges (8 atoms, 792 k-points): 30 s on 4 vCPUs (AMD EPYC)."]}}